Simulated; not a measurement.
{"formula": "MgTiZn3", "space_group": "P-1", "property": "electric field gradients and quadrupole couplings", "method": {"name": "r²SCAN", "program": "dft", "known_error": "In our tests on 74 crystals, none a known magnet or with a U, 83 quadrupole couplings lay typically 10% from the measured ones, but small ones can be far off, and in four salts with nearly degenerate d orbitals Fe's Mössbauer splittings were mostly 1.6 to 3 times too large."}, "notes": ["The gradients are for atoms at rest. Vzz is the tensor's principal value of largest size. A coupling is the size of eQVzz/h, for the isotope's tabulated quadrupole moment Q (Stone, IAEA, INDC(NDS)-0833, 2021). A site's number counts its element's sites in the structure's order.", "The gradients are those of the magnetic state, whose order, uneven filling of the orbitals or slight distortion can give a site a gradient or an asymmetry that the structure's symmetry forbids. Where it makes a site's atoms differ, the largest is given. An NQR line leaves out the hyperfine field of that order, which would split it.", "The remaining notes are on the crystal's structure and ground state.", "r²SCAN can give a metal moments that are too large, or that the real one lacks, and can choose the wrong order."], "caution": "Some of these results are doubtful; see the notes after them.", "structure": {"cell": {"a": 4.462, "b": 5.552, "c": 6.712, "alpha": 97.68, "beta": 104.8, "gamma": 94.97}, "sites": [["Mg", "2i", 0.1418, 0.4228, 0.2158], ["Ti", "2i", 0.3182, 0.8642, 0.5903], ["Zn", "2i", 0.0609, 0.9208, 0.1874], ["Zn", "2i", 0.2761, 0.3587, 0.6253], ["Zn", "2i", 0.4631, 0.7669, 0.001]], "relaxed_in": "r²SCAN", "starting_structure": "a calculated one from the Alexandria database"}, "values": {"sites": {"Mg": {"Vzz_1e21_V_per_m2": 0.72, "asymmetry": 0.49, "isotope": "25Mg", "quadrupole_coupling_size_MHz": 3.44, "highest_NQR_line_MHz": 0.991}, "Ti": {"Vzz_1e21_V_per_m2": -1.89, "asymmetry": 0.56, "isotope": "49Ti", "quadrupole_coupling_size_MHz": 11.3, "highest_NQR_line_MHz": 2.34}, "Zn1": {"Vzz_1e21_V_per_m2": 1.86, "asymmetry": 0.14, "Vzz_axis": "towards a neighbouring Mg", "isotope": "67Zn", "quadrupole_coupling_size_MHz": 5.49, "highest_NQR_line_MHz": 1.64}, "Zn2": {"Vzz_1e21_V_per_m2": 3.47, "asymmetry": 0.71, "Vzz_axis": "at 70° to its shortest bond (to Mg)", "isotope": "67Zn", "quadrupole_coupling_size_MHz": 10.2, "highest_NQR_line_MHz": 2.84}, "Zn3": {"Vzz_1e21_V_per_m2": -3.73, "asymmetry": 0.51, "Vzz_axis": "at 60° to its shortest bond (to Zn)", "isotope": "67Zn", "quadrupole_coupling_size_MHz": 11.0, "highest_NQR_line_MHz": 3.16}}}, "ground_state": {"method": "r²SCAN", "program": "dft", "energy_above_hull_meV_per_atom": 139, "magnetic_order": "antiferromagnetic", "kind_of_order_is_decided_in_this_method": false}, "notes_on_the_results": {"notes": ["At Mg and Ti, a coarser mesh of k-points may change the gradient by up to a quarter, or by 0.04 × 10²¹ V/m² where it is small.", "The remaining notes are on the crystal's structure and ground state.", "The crystal's relaxation began in space group C2/m with 10 atoms in the primitive cell, and didn't keep that symmetry.", "The magnetic order is undecided, since the lowest states are too close to rank with confidence.", "The pattern of the opposed spins is in doubt, since the order that was lowest in rougher runs seems to lack a change of structure by which the ground state gained.", "Against the structure on which the magnetic orders were first compared, the lowest one's relaxation strains the crystal by up to 7.1% and shifts atoms by up to 0.19 Å."]}, "run_times": {"this_property": ["r²SCAN single point with electric field gradients, 2 runs (20 atoms, spin-polarised): 2.1 min (320 k-points) and 2.9 min (640 k-points) on 16 vCPUs."]}}